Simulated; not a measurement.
{"reaction": "Be(NEtMe)2 → Be(NHMe)(NEtMe) + C2H4", "what": "Loss of an alkene from NEtMe in bis(ethylmethylamido)beryllium, in the gas", "ligands": {"NEtMe": "ethylmethylamido", "NHMe": "methylamido"}, "about": "Each species is calculated as one uncharged molecule in vacuum, in its lowest form found, whatever its form in a real solid, liquid or vapour. Molecules are chosen to fill series, and some have never been made.", "series": ["Loss of an alkene from NEtMe in M(NEtMe)2, in the gas", "Loss of an alkene from X in BeX2, in the gas"], "method": {"program": "The DFT code, in Gaussian basis sets, with all electrons and scalar relativity (X2C).", "structures": "Shapes, conformers and spins were searched with the learned potential OrbMol-v2. The lowest few of each spin were then relaxed in PBE0-D3(BJ), which also gave the harmonic vibrations. That used x2c-TZVPPall on C and H, and the energies' basis on other atoms.", "energies": "Single points on those structures, each with a search for lower electronic states, in x2c-TZVPPall (quadruple zeta from K on) with added diffuse functions, and with no counterpoise correction. Open shells are unrestricted, and so is a singlet where that lowers it. Each species has the spin that is lowest in ωB97M-V, which is the main method. ωB97M(2) is a double hybrid.", "CCSD(T)": "On restricted Hartree–Fock orbitals, in x2c-TZVPPall, plus MP2's change on going to x2c-QZVPPall with added diffuse functions. Hf to Hg instead have cc-pwCVTZ-PP and cc-pwCVQZ-PP, with core potentials. The valence is correlated, with any shells just under it, and the rest is frozen. It isn't extrapolated to a complete basis.", "thermal_terms": "An ideal gas at 1 bar, of rigid rotors with PBE0-D3(BJ)'s unscaled harmonic vibrations. The entropy of modes under about 100 cm⁻¹ is damped by Grimme's formula. Only one conformer counts, so entropies and free energies of floppy molecules are rough. All the methods share these terms, and the spin–orbit shift.", "charges_and_bond_orders": "Intrinsic charges and spin populations come from the DFT code's own form of intrinsic atomic orbitals, and bond orders are Wiberg–Mayer indices in similar orbitals.", "spin_orbit_coupling": "Only degenerate radicals' first-order lowering is counted, from their PBE0 orbitals, or for a free atom from the DFT code's built-in PBE atom."}, "check_against_measurements": "This kind of step is unchecked, as the check had no such case. On 16 measured enthalpies of reductive elimination (of H2, CH4, SiH4 or a halogen, mostly from groups 13 and 14), ωB97M-V is off by a mean of 11 kJ/mol (3.7%), and passes the marks that were set beforehand.", "check_of_the_search": "Of 139 random reactions that were searched again, with 2.5 times the effort and other random starts, 0 of 263 species and 2 of 32 saddles came out over 4 kJ/mol lower. The largest fall in a barrier was 41 kJ/mol (13%). The reaction enthalpies moved by a mean of 0.1 kJ/mol (0.04%). That leaves out 1 whose repeat hadn't ended.", "products_less_reactants": {"enthalpy_at_298_K_kJ_per_mol": {"ωB97M-V": 81.9, "PBE0-D3(BJ)": 96.8, "r²SCAN-D4": 88.3, "ωB97M(2)": 84.1, "CCSD(T)": 78.4}, "agreement": "The 5 values agree on its sign. They span 18 kJ/mol, or 23% of ωB97M-V's.", "its_parts_kJ_per_mol": {"ωB97M-V electronic energy": 91.5, "spin–orbit shift": 0.0, "PBE0-D3(BJ) zero-point energy": -13.2, "heating to 298 K": 3.6}, "PBE0-D3(BJ)_entropy_at_298_K_J_per_mol_K": 174, "ωB97M-V_Gibbs_energy_at_1_bar_kJ_per_mol": {"298 K": 30, "500 K": -7, "700 K": -43}, "D3(BJ)_dispersion's_part_of_PBE0's_value_kJ_per_mol": 11.7}, "barrier": {"path": "One step, in the reactant's spin, in which a hydrogen moves from the alkyl group's second carbon to the ligand's donor atom, whose bond to that group breaks. No other mechanism was searched, and one may be faster.", "search": "It's the lowest found in 40 tries with the learned potential OrbMol-v2, refined in PBE0-D3(BJ). Only the potential's own saddle, which lies close by, was followed downhill to both sides.", "check_against_measurements": "This kind of step is unchecked, as the check had no such case. A check on 9 measured activation energies (of β-hydride elimination from alkyls of B, Al and Ga, and of the decay of SiH4, Si2H6 and GeH4) missed its marks, as only 5 gave a saddle in PBE0. With ωB97M-V added for such saddles, 9 of the same cases give one, and ωB97M-V is off by a mean of 10 kJ/mol (6.3%), and most on Si2H6, whose saddle lies under its products. Its changes between like molecules are 83% off, and too few are clear for a verdict.", "from_the_separate_reactants_to_the_saddle_without_tunnelling": {"enthalpy_at_298_K_kJ_per_mol": {"ωB97M-V": 294.2, "PBE0-D3(BJ)": 288.9, "r²SCAN-D4": 284.8, "ωB97M(2)": 295.9, "CCSD(T)": 294.0}, "agreement": "The 5 values agree on its sign. They span 11 kJ/mol, or 4% of ωB97M-V's.", "its_parts_kJ_per_mol": {"ωB97M-V electronic energy": 310.0, "spin–orbit shift": 0.0, "PBE0-D3(BJ) zero-point energy": -15.9, "heating to 298 K": 0.2}, "PBE0-D3(BJ)_entropy_at_298_K_J_per_mol_K": 10, "ωB97M-V_Gibbs_energy_at_1_bar_kJ_per_mol": {"298 K": 291, "500 K": 289, "700 K": 288}, "D3(BJ)_dispersion's_part_of_PBE0's_value_kJ_per_mol": -1.4}, "saddle_in_PBE0-D3(BJ)": {"imaginary_wavenumber_cm⁻¹": 724, "breaking": [{"bond": "C–H", "length_Å": 1.78, "order": 0.25}, {"bond": "N–C", "length_Å": 1.572, "order": 0.84}], "forming": [{"bond": "N–H", "length_Å": 1.121, "order": 0.6}], "moving_hydrogen's_intrinsic_charge_e": 0.28, "centre's_intrinsic_charge_e": 1.54, "atoms_Å": "Be 0.000 0.000 0.000; C 0.914 -0.657 -3.332; C 1.155 0.405 -2.328; N -0.191 0.408 -1.515; C -1.086 1.489 -1.940; H 1.524 -1.550 -3.205; H -0.425 -0.467 -2.174; H 0.909 -0.326 -4.368; H 1.281 1.422 -2.708; H 1.954 0.213 -1.601; H -2.073 1.375 -1.490; H -1.188 1.442 -3.029; H -0.682 2.461 -1.660; C -0.616 -2.649 0.479; C -0.068 -1.918 1.687; N 0.211 -0.533 1.382; C 0.721 0.210 2.506; H -1.563 -2.210 0.150; H -0.805 -3.699 0.704; H 0.086 -2.618 -0.361; H -0.786 -1.983 2.517; H 0.849 -2.416 2.036; H 1.658 -0.222 2.884; H 0.925 1.247 2.232; H 0.007 0.222 3.340"}}, "rates": {"method": "Transition-state theory for this one path, with no tunnelling or recrossing. It's capped where the step or its reverse would outrun the collisions of hard spheres 5 Å across. It's the forward rate alone, in the high-pressure limit, so a small molecule at a reactor's pressure can be far slower, and a surface far faster. The rates aren't checked against measurements, and an error of 10 kJ/mol changes one 8-fold at 300 °C. The methods share their entropies, whose error can be tenfold too, and isn't in the spread.", "200 °C": {"log10_of_the_rate_per_s": {"ωB97M-V": -19.0, "PBE0-D3(BJ)": -18.4, "r²SCAN-D4": -18.0, "ωB97M(2)": -19.2, "CCSD(T)": -19.0}, "spread_across_methods_in_powers_of_ten": 1.2, "in_ωB97M-V": {"set_by": "the saddle", "ΔH_kJ_per_mol": 295, "log10_of_the_prefactor_of_exp(−ΔH/RT)_per_s": 13.5}}, "300 °C": {"log10_of_the_rate_per_s": {"ωB97M-V": -13.2, "PBE0-D3(BJ)": -12.8, "r²SCAN-D4": -12.4, "ωB97M(2)": -13.4, "CCSD(T)": -13.2}, "spread_across_methods_in_powers_of_ten": 1.0, "in_ωB97M-V": {"set_by": "the saddle", "ΔH_kJ_per_mol": 295, "log10_of_the_prefactor_of_exp(−ΔH/RT)_per_s": 13.6}}, "400 °C": {"log10_of_the_rate_per_s": {"ωB97M-V": -9.2, "PBE0-D3(BJ)": -8.8, "r²SCAN-D4": -8.5, "ωB97M(2)": -9.3, "CCSD(T)": -9.2}, "spread_across_methods_in_powers_of_ten": 0.9, "in_ωB97M-V": {"set_by": "the saddle", "ΔH_kJ_per_mol": 295, "log10_of_the_prefactor_of_exp(−ΔH/RT)_per_s": 13.7}}}, "species": [{"species": "Be(NEtMe)2", "name": "bis(ethylmethylamido)beryllium", "formula": "C6H16BeN2", "spin": "singlet", "starts_relaxed": {"by the learned potential": 32, "by DFT, until clearly higher": 3}, "in_PBE0-D3(BJ)": {"bonds_to_the_centre": [{"ligand": "NEtMe", "count": 2, "distances_Å": {"Be–N": 1.511}, "bond_order": 0.51, "relaxed_force_constant_N_per_m": 427, "ligand's_intrinsic_charge_e": -0.78}], "angles_degrees": {"N–Be–N": [177]}, "centre's_charge_e": {"intrinsic": 1.55, "Bader": 1.69}, "dipole_moment_D": 0.24, "highest_filled_level_eV": -6.0, "orbital_gap_eV": 5.79, "zero_point_energy_kJ_per_mol": 584.9, "entropy_at_298_K_J_per_mol_K": 451, "strongest_harmonic_infrared_bands_[cm⁻¹,km/mol]": [[1485, 149], [1562, 282], [2955, 165], [2970, 409], [3100, 118]], "atoms_Å": "Be 0.000 0.000 0.000; C 1.696 -0.398 -2.266; C 0.591 0.617 -2.462; N -0.220 0.769 -1.282; C -1.281 1.727 -1.459; H 2.358 -0.103 -1.447; H 1.286 -1.384 -2.030; H 2.303 -0.497 -3.167; H -0.036 0.313 -3.316; H 1.031 1.586 -2.747; H -1.878 1.820 -0.549; H -1.961 1.440 -2.274; H -0.892 2.727 -1.702; C -1.260 -2.507 0.553; C -0.387 -1.968 1.665; N 0.212 -0.705 1.320; C 1.051 -0.184 2.369; H -2.071 -1.812 0.319; H -1.708 -3.462 0.832; H -0.678 -2.666 -0.360; H -0.987 -1.865 2.583; H 0.397 -2.705 1.903; H 1.879 -0.867 2.607; H 1.488 0.775 2.079; H 0.489 -0.023 3.300"}}, {"species": "Be(NHMe)(NEtMe)", "name": "(ethylmethylamido)(methylamido)beryllium", "formula": "C4H12BeN2", "spin": "singlet", "starts_relaxed": {"by the learned potential": 32, "by DFT, until clearly higher": 3}, "in_PBE0-D3(BJ)": {"bonds_to_the_centre": [{"ligand": "NHMe", "count": 1, "distances_Å": {"Be–N": 1.507}, "bond_order": 0.53, "relaxed_force_constant_N_per_m": 438, "ligand's_intrinsic_charge_e": -0.78}, {"ligand": "NEtMe", "count": 1, "distances_Å": {"Be–N": 1.511}, "bond_order": 0.51, "relaxed_force_constant_N_per_m": 428, "ligand's_intrinsic_charge_e": -0.78}], "angles_degrees": {"N–Be–N": [178]}, "centre's_charge_e": {"intrinsic": 1.56, "Bader": 1.7}, "dipole_moment_D": 0.28, "highest_filled_level_eV": -6.02, "orbital_gap_eV": 5.78, "zero_point_energy_kJ_per_mol": 437.6, "entropy_at_298_K_J_per_mol_K": 407, "strongest_harmonic_infrared_bands_[cm⁻¹,km/mol]": [[497, 116], [1490, 117], [1555, 271], [2971, 210], [2998, 103]], "atoms_Å": "Be 0.000 0.000 0.000; C -0.588 -1.667 1.976; N -0.251 -0.367 1.440; H -0.631 -2.405 1.171; H -1.567 -1.679 2.471; H 0.151 -2.030 2.700; H -0.202 0.330 2.166; C -2.077 0.800 -1.801; C -0.687 0.756 -2.400; N 0.304 0.343 -1.440; C 1.630 0.291 -2.001; H -2.375 -0.185 -1.430; H -2.814 1.115 -2.541; H -2.121 1.503 -0.965; H -0.432 1.749 -2.804; H -0.684 0.073 -3.264; H 1.690 -0.415 -2.842; H 1.952 1.271 -2.381; H 2.359 -0.027 -1.253"}}, {"species": "C2H4", "name": "ethylene", "formula": "C2H4", "smiles": "C=C", "spin": "singlet"}], "run_times": ["search over shapes, conformers and spins, with the learned potential OrbMol-v2, 3 runs (6 to 25 atoms): 14 to 150 s each on 4 vCPUs (AMD EPYC).", "PBE0-D3(BJ) relaxations and vibrations, in the DFT code, 2 runs (19 to 25 atoms): 136 to 242 s each on 8 vCPUs (AMD EPYC).", "single points in four functionals, with PBE0's charges and bond orders, in the DFT code, 3 runs (19 to 25 atoms): 80 to 127 s each on 8 vCPUs (AMD EPYC).", "PBE0-D3(BJ) relaxations and vibrations, in the DFT code (6 atoms): 10 s on 4 vCPUs (AMD EPYC).", "single points in four functionals, with PBE0's charges and bond orders, in the DFT code (6 atoms): 17 s on 4 vCPUs (AMD EPYC).", "CCSD(T) in a triple-zeta basis, and MP2 in a quadruple-zeta one, in the DFT code, 2 runs (25 atoms): 349 to 453 s each on 32 vCPUs (AMD EPYC).", "CCSD(T) in a triple-zeta basis, and MP2 in a quadruple-zeta one, in the DFT code (19 atoms): 184 s on 16 vCPUs (AMD EPYC).", "CCSD(T) in a triple-zeta basis, and MP2 in a quadruple-zeta one, in the DFT code (6 atoms): 5 s on 4 vCPUs (AMD EPYC).", "search for the saddle point, with the learned potential OrbMol-v2 (25 atoms): 833 s on 4 vCPUs (AMD EPYC).", "PBE0-D3(BJ) saddle search and vibrations, in the DFT code (25 atoms): 131 s on 8 vCPUs (AMD EPYC)."]}